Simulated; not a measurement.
{"formula": "Cs2TlBiF6", "space_group": "Fm-3m", "property": "band gap", "method": {"name": "HSE06, without phonons or spin–orbit coupling, but for the values that name the coupling", "program": "dft", "known_error": "In our tests on ten halides of Tl or Pb, HSE06 without spin–orbit coupling missed the measured gap by 0.3 eV on average, either way."}, "notes": ["The change that spin–orbit coupling makes to the gap is from HSE06 made self-consistent with it.", "In our tests on five halides of Tl or Pb, HSE06's gap with the coupling was 0.4 to 1.0 eV narrower than the measured one.", "The remaining notes are on the crystal's structure and ground state.", "A real form can lie above another if it is made at high pressure or temperature. DFT can also misrank two forms, as r²SCAN puts rutile above anatase, and hcp Co above bcc."], "structure": {"cell": {"a": 9.79}, "sites": [["Cs", "8c", 0.25, 0.25, 0.25], ["Tl", "4a", 0, 0, 0], ["Bi", "4b", 0.5, 0.5, 0.5], ["F", "24e", 0.2698, 0, 0]], "relaxed_in": "r²SCAN", "starting_structure": "a measured one from the Crystallography Open Database"}, "values": {"band_gap_eV": 3.9, "gap_type": "direct", "valence_top_at": "Γ", "conduction_bottom_at": "Γ", "least_direct_gap_eV": 3.9, "band_gap_with_spin_orbit_eV": 2.75, "least_direct_gap_with_spin_orbit_eV": 2.75}, "ground_state": {"method": "r²SCAN", "program": "dft", "energy_above_hull_meV_per_atom": 26, "band_gap_eV": 3.31, "band_gap_with_spin_orbit_eV": 2.18, "magnetic_order": "none"}, "notes_on_the_results": {"notes": ["The remaining notes are on the crystal's structure and ground state.", "Another structure of this formula, one from Alexandria in space group P2_1/c, lies 14 meV per atom below the crystal."]}, "run_times": {"this_property": ["HSE06 single point with band energies (10 atoms, 3×3×3 k-mesh, bands at 1 k-point): 12 s on 16 vCPUs (AMD EPYC).", "HSE06 single point (10 atoms, 16 k-points): 8 s on 16 vCPUs (AMD EPYC).", "HSE06+SOC single point (10 atoms, 16 k-points): 23 s on 16 vCPUs (AMD EPYC).", "Together these used 11 vCPU-minutes."]}}